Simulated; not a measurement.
{"formula": "ZnSiP2", "space_group": "I-42d", "property": "electric field gradients and quadrupole couplings", "method": {"name": "r²SCAN", "program": "dft", "known_error": "In our tests on 74 crystals, 83 quadrupole couplings of various elements lay typically 10% from the measured ones, and within 25% four times in five, though small ones can be far off."}, "notes": ["The gradients are for atoms at rest. Vzz is the tensor's principal value of largest size. A coupling is the size of eQVzz/h, for the isotope's tabulated quadrupole moment Q (Stone, IAEA, INDC(NDS)-0833, 2021).", "The remaining notes are on the crystal's structure and ground state.", "The gap in r²SCAN is typically 20 to 30% too narrow, by our tests."], "caution": "Some of these results are doubtful; see the notes after them.", "structure": {"cell": {"a": 5.377, "c": 10.466}, "sites": [["Zn", "4a", 0, 0, 0], ["Si", "4b", 0, 0, 0.5], ["P", "8d", 0.2668, 0.25, 0.125]], "relaxed_in": "r²SCAN", "starting_structure": "a calculated one from the Open Quantum Materials Database"}, "values": {"sites": {"Zn": {"Vzz_1e21_V_per_m2": 1.27, "asymmetry": 0.0, "Vzz_axis": "along c", "isotope": "67Zn", "quadrupole_coupling_size_MHz": 3.74, "highest_NQR_line_MHz": 1.12}, "Si": {"Vzz_1e21_V_per_m2": -0.062, "asymmetry": 0.0}, "P": {"Vzz_1e21_V_per_m2": -5.37, "asymmetry": 0.89}}}, "ground_state": {"method": "r²SCAN", "program": "dft", "energy_above_hull_meV_per_atom": 0, "magnetic_order": "none"}, "notes_on_the_results": {"notes": ["Where the asymmetry is near 1, Vzz's sign and axis say little."]}, "run_times": {"this_property": ["r²SCAN single point with electric field gradients (8 atoms, 245 k-points): 5 s on 4 vCPUs (AMD EPYC)."]}}